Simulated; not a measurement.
{"formula": "Y2ScN3", "space_group": "P-3m1", "property": "point defect", "of": {"defect": "Zr on Y's site"}, "method": {"name": "DD-RSH-CAM supercell at one k-point, with the atoms held where r²SCAN left them after a search in PBEsol, and corrected for its size", "program": "VASP 6.6.1, with our DFT code for the band gap and the permittivities, and pydefect 0.10.1 for the correction", "known_error": "Seventeen donors' levels were 0.19 eV from measured ones on average, but the six deeper than 0.1 eV were 0.4 off and the worst 1.7."}, "notes": ["Charges from +1 to −1 were calculated, in a supercell of 54 atoms whose images lie 10.1 Å apart. There, at one mean-value k-point, away from Γ, VASP relaxed ten defect structures with PBEsol, and then, with r²SCAN, the best at each charge that the defect held. A relaxation stops, often at its first step in the second functional, once it is predicted to gain under 4 meV more in the first or 8 meV in the second, and that gain is counted. One that runs out of steps may have up to 50 meV left. The size correction (after Kumagai and Oba) uses a static permittivity of 67 to 70 by axis.", "Only the nearest neighbours are listed, so longer bonds may be left out.", "A shallow level's depth isn't the hybrid's own, since the model takes its mass and permittivity from the study in r²SCAN."], "caution": "Some of these results are doubtful; see the notes after them.", "structure": {"cell": {"a": 3.373, "c": 8.256}, "sites": [["Y", "2d", "1/3", "2/3", 0.3266], ["Sc", "1a", 0, 0, 0], ["N", "1b", 0, 0, 0.5], ["N", "2d", "1/3", "2/3", 0.8458]], "relaxed_in": "r²SCAN", "starting_structure": "a calculated one from the Open Quantum Materials Database"}, "values": {"host_band_gap_eV": 0.99, "stable_charges": [1, 0], "further_charges_may_be_stable": true, "transition_levels": [{"charges": "+1/0", "above_valence_band_eV": 0.99, "below_conduction_band_eV": 0.0, "kind": "shallow donor"}]}, "ground_state": {"method": "r²SCAN", "program": "our DFT code", "energy_above_hull_meV_per_atom": 51, "magnetic_order": "none"}, "notes_on_the_results": {"notes": ["VASP then ran DD-RSH-CAM on two of the defect's structures and on the perfect cell, with the atoms held. Those are the states that were stable in r²SCAN or might become so, with any other spin that lay lowest in PBEsol but that neither of the two could hold, and the hybrid hasn't tested any other charge. The valence-band top is the perfect cell's highest level, moved by r²SCAN's step from its k-point to the true top, and the gap of 1.0 eV is DD-RSH-CAM's by our DFT code. DD-RSH-CAM's share of exact exchange falls from 100% at short range to 10% at long range, which is the inverse of the crystal's electronic permittivity, and is half way between at 0.3 Å.", "As the Fermi level rises through the gap, the defect's charge goes from +1 to 0. (+1/0) is shallow: no deeper state of its electron was found, and a hydrogen-like model with a calculated band mass of 0.24 free-electron masses binds it by under 0.01 eV. No negative state was found to be stable in the gap.", "Counting from the valence-band top, the study from r²SCAN's energies, in HSE06's gap of 1.0 eV, has (+1/0) shallow, under 0.01 eV from the conduction-band bottom by a hydrogen-like model.", "At a charge of +1, it has 6 N at 2.30 Å, where Y had 6 N at 2.41 Å.", "In DD-RSH-CAM some of the charge is in a band at a charge of 0, so that state is left out.", "Where Zr has a partly filled d or f shell, its levels are less sure, since its structures and spins come from semilocal functionals, and a hybrid too can misplace such a shell. At a charge of −1 the extra electrons spread widely from each of the search's usual starting structures that settled in PBEsol, whose conduction band lies too low. So four distorted starting structures were relaxed again at a k-point where that band lies 0.19 eV higher. None gave a settled structure with those electrons localised in the gap. A DX centre isn't ruled out.", "These further numbers aren't settled. A state at a charge of 0 isn't counted, since some of the charge is in a band. If it is counted, then by DD-RSH-CAM's own states, at +1 and 0, (+1/0) lies 1.03 eV inside the conduction band. The energy of so spread an electron depends on the cell. At its one k-point, the perfect crystal's lowest empty level lies 1.36 eV above the conduction-band bottom, and the electron gains up to 0.21 eV by exchange with itself.", "The remaining notes are on the crystal's structure and ground state.", "In r²SCAN, a gap as narrow as this crystal's is often half the real one, or less."]}, "run_times": {"this_property": ["Our DFT code, r²SCAN DFPT permittivity and Born charges with their ground state (6 atoms, 243 k-points, 1,125-point k-mesh for the density and further k-points of its own for the field's response): 1.8 min on 4 vCPUs (AMD EPYC).", "Our DFT code, RPA@r²SCAN dielectric matrix at one q-point with its ground state (6 atoms, 9 k-points, 730 empty bands, 150 eV screening cutoff): 7 s on 4 vCPUs (AMD EPYC).", "Our DFT code, DD-RSH-CAM single point (6 atoms, 243 k-points): 25 s on 16 vCPUs (AMD EPYC).", "Our DFT code, DD-RSH-CAM's screened stand-in single point with band energies (6 atoms, 243 k-points, bands at 1 k-point): 35 s on 16 vCPUs (AMD EPYC).", "Our DFT code, r²SCAN single point (6 atoms, 144 k-points): 4 s on 4 vCPUs (Intel Xeon 6975P-C).", "Our DFT code, HSE06 single point with band energies (6 atoms, 243 k-points, bands at 1 k-point): 21 s on 16 vCPUs (AMD EPYC).", "Our DFT code, r²SCAN single point with band energies (6 atoms, 243 k-points, bands at 4 k-points): 7 s on 4 vCPUs (Intel Xeon Platinum 8488C).", "Our DFT code, r²SCAN DFPT Γ-point phonons, permittivity and Born charges with their ground state (6 atoms, 243 k-points, 1,125-point k-mesh for the density and further k-points of its own for the field's response): 87 s on 4 vCPUs (AMD EPYC 9R45).", "pydefect, finite-size charge corrections, 10 runs: 1 to 3 s each on 4 vCPUs (AMD EPYC), summing to 18 s.", "Its runs, timed or not, include those on the perfect crystal, and the semilocal search for the defect's structures."]}}